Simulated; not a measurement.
{"formula": "La6BiP2Se3", "space_group": "C2/m", "property": "relaxed structure and formation energy", "method": {"name": "r²SCAN+rVV10", "program": "dft"}, "notes": ["A learned potential took the relaxation's first steps, and DFT finished it. No distortion of lower symmetry was looked for, except any that an order of spins or orbitals brings, so the crystal may be unstable against one.", "The values with spin–orbit coupling rest on a further run, with no atom moved. All the others leave it out.", "The hull is built from a list of measured and predicted phases of these elements, in the same method. Most of those were relaxed by a learned potential and then loosely by DFT, which in a few left the potential's cell as it was.", "Without spin–orbit coupling, which lowers free atoms of Tl, Pb, Bi and Po, the cohesive energy is too high.", "The states at the Fermi level are averaged over about 0.1 eV.", "A label such as La1 counts that element's sites, in the structure's order.", "The formation energy is relative to double hcp La, rhombohedral Bi, black P (measured enthalpies usually start from red P or else from white P, which lies higher) and trigonal Se.", "Our list of phases has no other structure of this formula, so none was compared."], "structure": {"cell": {"a": 18.978, "b": 4.345, "c": 8.762, "beta": 103.13}, "sites": [["La", "4i", 0.1711, 0, 0.5747], ["La", "4i", 0.1724, 0, 0.1022], ["La", "4i", 0.4937, 0, 0.7343], ["Bi", "2a", 0, 0, 0], ["P", "4i", 0.3318, 0, 0.6644], ["Se", "2c", 0, 0, 0.5], ["Se", "4i", 0.3364, 0, 0.1667]], "relaxed_in": "r²SCAN+rVV10", "before_relaxation": {"source": "a calculated one from the Alexandria database", "space_group": "C2/m", "cell": {"a": 19.051, "b": 4.359, "c": 8.786, "beta": 103.1}, "sites": [["La", "4i", 0.1714, 0, 0.5742], ["La", "4i", 0.173, 0, 0.1033], ["La", "4i", 0.493, 0, 0.7332], ["Bi", "2a", 0, 0, 0], ["P", "4i", 0.3315, 0, 0.664], ["Se", "2c", 0, 0, 0.5], ["Se", "4i", 0.3367, 0, 0.1668]]}}, "values": {"formation_energy_eV_per_atom": -1.982, "energy_above_hull_meV_per_atom": 37, "cohesive_energy_eV_per_atom": 5.58, "band_gap_eV": 0.0, "states_at_fermi_level_per_eV_per_atom": 0.39, "unenhanced_sommerfeld_coefficient_mJ_per_K2_per_mol_of_atoms": 0.91, "density_g_per_cm3": 6.33, "volume_Å3_per_atom": 29.32, "magnetic_order": "none", "formation_energy_with_spin_orbit_eV_per_atom": -1.982, "band_gap_with_spin_orbit_eV": 0.0, "states_at_fermi_level_with_spin_orbit_per_eV_per_atom": 0.39, "dimensions_of_bonding": 3, "is_polar": false, "nearest_neighbours_Å": {"La–P": 2.97, "La–Se": 3.01, "La–Bi": 3.17}, "neighbours": {"La1": "3 P (1 at 2.97 and 2 at 3.01 Å) and 3 Se (1 at 3.16 and 2 at 3.17 Å) [LaP₃Se₃ octahedron, angles 86 to 92°]", "La2": "2 P at 3.00 Å, 3 Se (1 at 3.03 and 2 at 3.18 Å) and 1 Bi at 3.19 Å", "La3": "1 P at 2.99 Å, 3 Se (2 at 3.01 and 1 at 3.14 Å) and 2 Bi at 3.17 Å [LaPSe₃, with angles of 89, 92, 93 and 176°]", "Bi": "6 La (4 at 3.17 and 2 at 3.19 Å) [octahedron, angles 86 to 94°]", "P": "6 La at 2.97 to 3.01 Å", "Se1": "6 La (4 at 3.01 and 2 at 3.16 Å)", "Se2": "6 La at 3.03 to 3.18 Å"}, "lowest_mixture_of_other_formulas": [{"formula": "La3PSe2", "space_group": "C2/m", "share_of_atoms": 0.5, "formation_energy_eV_per_atom": -2.187, "structure_is_by_analogy": true}, {"formula": "La2PSe", "space_group": "R-3m", "share_of_atoms": 0.333, "formation_energy_eV_per_atom": -2.127, "structure_is_from": "Alexandria"}, {"formula": "LaBi", "space_group": "Fm-3m", "share_of_atoms": 0.167, "formation_energy_eV_per_atom": -1.305, "structure_is_from": "the Materials Project"}], "energy_above_that_mixture_meV_per_atom": 37}, "notes_on_the_results": {"notes": ["Through its 3 P and 3 Se, La1 shares edges with 12 La, and corners with 6 La (La–P/Se–La 175 to 180°). Through its 2 P and 3 Se, La2 shares edges with 8 La, and corners with 9 La (La–P/Se–La 93 to 177°). Through its 1 P and 3 Se, La3 shares edges with 5 La, and corners with 10 La (La–P/Se–La 92 to 180°). That count leaves out Bi.", "No lower state came from starting with parallel spins."], "on_the_method": {"known_error": "On compounds with a large volume per atom in our tests, it missed measured formation enthalpies by 0.06 eV per atom and volumes by 1.7% on average. Its competing phases and elements may have used any of our builds. Put on one zero, their energies agreed within 0.13 meV per atom in nine of ten, but about one magnetic run in fifty ended in another state."}}, "run_times": {"relaxation_and_ground_state": ["The learned potential PET-MAD, first guess at the structure, which DFT may not use (12 atoms): 11 s on 4 vCPUs (Intel Xeon).", "r²SCAN+rVV10 single point (12 atoms, 36 k-points, spin-polarised): 28 s on 4 vCPUs (AMD EPYC).", "r²SCAN+rVV10 single point, 4 runs (12 atoms): from 10 s (96 k-points, light settings) to 17 s (288 k-points) on 16 vCPUs (AMD EPYC), summing to 55 s.", "r²SCAN+rVV10 relaxation (12 atoms, 120 k-points, 4 steps): 17 s on 16 vCPUs (AMD EPYC).", "r²SCAN+rVV10 single point with band energies (12 atoms, 150 k-points, bands at 204 k-points): 40 s on 16 vCPUs (AMD EPYC).", "r²SCAN+rVV10 single point with density of states (12 atoms, 64 k-points, 512-point k-mesh for the density of states): 16 s on 16 vCPUs (AMD EPYC).", "r²SCAN+rVV10+SOC single point with density of states (12 atoms, 64 k-points, 512-point k-mesh for the density of states): 72 s on 16 vCPUs (AMD EPYC).", "Together these used 56 vCPU-minutes."]}}